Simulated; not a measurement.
{"formula": "La8Mg2Ag", "space_group": "C2/m", "property": "plasma frequency and Fermi velocity", "method": {"name": "r²SCAN", "program": "The DFT code and BoltzTraP2 26.3.1", "known_error": "In our tests on 28 metals, its plasma frequencies missed the measured ones by 13% in the median and were mostly too high, most of all in the magnets Fe and FeSn, at 1.7 and 2.6 times the measured."}, "notes": ["BoltzTraP2 interpolated the bands from 3724 irreducible k-points. The sums over the Fermi surface are at 300 K, without spin–orbit coupling. The plasma frequency is Drude's, unscreened. All electrons are taken to have one mean free path λ, which isn't calculated. Correlations that make electrons heavier are left out."], "structure": {"cell": {"a": 17.081, "b": 5.636, "c": 9.016, "beta": 121.52}, "sites": [["La", "4i", 0.0867, 0, 0.4373], ["La", "4i", 0.1784, 0, 0.9483], ["La", "4i", 0.3668, 0, 0.8228], ["La", "4i", 0.4271, 0, 0.2796], ["Mg", "4i", 0.2708, 0, 0.3901], ["Ag", "2a", 0, 0, 0]], "relaxed_in": "r²SCAN", "starting_structure": "a calculated one from the Alexandria database"}, "values": {"plasma_frequency_eV": 2.43, "rms_fermi_velocity_1e5_m_per_s": 2.6, "resistivity_times_mean_free_path_1e-16_ohm_m2": 23.3, "lowest_plasma_frequency_eV": 2.21, "highest_plasma_frequency_eV": 2.65, "resistivity_times_mean_free_path_along_best_axis_1e-16_ohm_m2": 19.3, "resistivity_times_mean_free_path_along_worst_axis_1e-16_ohm_m2": 27.9}, "ground_state": {"method": "r²SCAN", "program": "dft", "energy_above_hull_meV_per_atom": 50, "magnetic_order": "none"}, "notes_on_the_results": {"notes": ["The plasma frequency is 2.65 eV along b, 2.43 at 10° from the normal to the bc plane and 2.21 at 10° from c, with a root mean square of 2.43. On their own k-mesh, these sums have 1.13 states per eV and atom at the Fermi level.", "The resistivity times λ is 19.3 × 10⁻¹⁶ Ω m² along b, 24.3 at 10° from the normal to the bc plane and 27.9 at 10° from c, with a harmonic mean of 23.3."]}, "run_times": {"this_property": ["r²SCAN single point with band energies, 11 runs (11 atoms, 120 k-points): from 17 s (bands at 59 k-points) to 83 s (bands at 1,241 k-points) on 16 vCPUs (AMD EPYC), summing to 8.9 min.", "BoltzTraP2, band interpolation and Boltzmann transport, 4 runs (11 atoms): from 2 s (10 bands, 180 irreducible k-points) to 8 s (10 bands, 1,351 irreducible k-points) on 4 vCPUs (AMD EPYC), summing to 17 s.", "BoltzTraP2, band interpolation and Boltzmann transport (11 atoms, 10 bands, 3,724 irreducible k-points): 34 s on 32 vCPUs (AMD EPYC).", "Together these used 2.7 vCPU-hours."]}}